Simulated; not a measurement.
{"formula": "Pt9Zn2Sn", "space_group": "P4/mmm", "property": "plasma frequency and Fermi velocity", "method": {"name": "r²SCAN", "program": "The DFT code and BoltzTraP2 26.3.1", "known_error": "In our tests on 28 metals, its plasma frequencies missed the measured ones by 13% in the median and were mostly too high, most of all in the magnets Fe and FeSn, at 1.7 and 2.6 times the measured."}, "notes": ["BoltzTraP2 interpolated the bands from 702 irreducible k-points. The sums over the Fermi surface are at 300 K, without spin–orbit coupling. The plasma frequency is Drude's, unscreened. All electrons are taken to have one mean free path λ, which isn't calculated. Correlations that make electrons heavier are left out."], "values": {"plasma_frequency_eV": 4.44, "rms_fermi_velocity_1e5_m_per_s": 4.03, "resistivity_times_mean_free_path_1e-16_ohm_m2": 10.9, "lowest_plasma_frequency_eV": 3.6, "highest_plasma_frequency_eV": 4.8, "resistivity_times_mean_free_path_along_best_axis_1e-16_ohm_m2": 9.32, "resistivity_times_mean_free_path_along_worst_axis_1e-16_ohm_m2": 16.8}, "structure": {"cell": {"a": 3.936, "c": 11.837}, "sites": [["Pt", "1a", 0, 0, 0], ["Pt", "2e", 0, 0.5, 0.5], ["Pt", "2g", 0, 0, 0.3374], ["Pt", "4i", 0, 0.5, 0.1754], ["Zn", "2h", 0.5, 0.5, 0.3389], ["Sn", "1c", 0.5, 0.5, 0]], "relaxed_in": "r²SCAN", "starting_structure": "a calculated one from the Alexandria database"}, "ground_state": {"method": "r²SCAN", "program": "dft", "energy_above_hull_meV_per_atom": 6, "magnetic_order": "none"}, "notes_on_the_results": {"notes": ["The plasma frequency is 4.80 eV in the ab plane and 3.60 along c, with a root mean square of 4.44. On their own k-mesh, these sums have 0.71 states per eV and atom at the Fermi level.", "The resistivity times λ is 9.32 × 10⁻¹⁶ Ω m² in the ab plane and 16.8 along c, with a harmonic mean of 10.9."]}, "run_times": {"this_property": ["r²SCAN single point with band energies (12 atoms, 256 k-points, bands at 56 k-points): 22 s on 4 vCPUs (AMD EPYC).", "r²SCAN single point with band energies, 6 runs (12 atoms, 256 k-points): from 11 s (bands at 126 k-points) to 27 s (bands at 702 k-points) on 16 vCPUs (AMD EPYC), summing to 2.2 min.", "BoltzTraP2, band interpolation and Boltzmann transport, 4 runs (12 atoms): from 4 s (10 bands, 300 irreducible k-points) to 10 s (10 bands, 702 irreducible k-points) on 4 vCPUs (AMD EPYC), summing to 24 s.", "Together these used 38 vCPU-minutes."]}}